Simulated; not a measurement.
{"formula": "As2Te2S", "space_group": "R-3m", "property": "Seebeck coefficient against doping and temperature", "of": {"carriers": "holes"}, "method": {"name": "Boltzmann equation at a constant relaxation time, on HSE06's bands with spin–orbit coupling, as our own script fitted them to its levels and r²SCAN's", "program": "The DFT code and BoltzTraP2 26.3.1", "known_error": "In our tests on 16 doped crystals with gaps under 1 eV in r²SCAN, it missed 66 measured coefficients by 20 μV/K in the median, and nine in ten by under 70. Our checks add no k-points between the lines that a note describes, so a value can occasionally be off by several times what they show, above all where many bands cross near an edge, as in a supercell."}, "notes": ["Each mass is that of one parabolic band with as many holes and the same conductivity or Seebeck coefficient. Those are of the holes alone, and count the undoped crystal's own among them.", "The values without an axis are for grains of all orientations side by side.", "While one sign of carrier conducts, the coefficient depends on how the relaxation time changes with energy, and not on its length. The second set of values has scattering in proportion to the density of states, which in doped crystals missed measurements by more, nearly always falling short, and sometimes had the wrong sign.", "The highest power factor is sought among the dopings of 10¹⁷ to 10²¹ per cm³ that give the coefficient the carriers' own sign, and leave the Fermi level within 0.5 eV of the gap.", "Doping only moves the Fermi level in the static crystal's bands, which is crude at 10²¹ per cm³. Phonon drag and polarons are left out, and whether the crystal can be so doped or so heated isn't calculated.", "The remaining notes are on the crystal's structure and ground state.", "Without spin–orbit coupling, a narrow gap in r²SCAN+rVV10 of a compound of Sb, Te, Hg or Tl can be too wide as well as too narrow.", "With spin–orbit coupling a gap in r²SCAN+rVV10 is usually too narrow, so it needn't be nearer the real one than the gap without."], "caution": "Some of these results are doubtful; see the notes after them.", "values": {"net_doping_per_cm3": [1e+18, 1e+19, 1e+20, 1e+21], "seebeck_coefficient_microvolt_per_K": {"300 K": [572, 375, 190, 65], "600 K": [672, 475, 282, 118], "900 K": [365, 525, 336, 155]}, "seebeck_coefficient_with_scattering_by_density_of_states_microvolt_per_K": {"300 K": [506, 311, 135, 21], "600 K": [582, 408, 217, 69], "900 K": [-377, 355, 273, 108]}, "seebeck_coefficient_by_axis_microvolt_per_K": {"a": {"300 K": [577, 380, 196, 70], "600 K": [680, 484, 290, 126], "900 K": [314, 533, 345, 163]}, "c": {"300 K": [561, 364, 179, 49], "600 K": [652, 454, 260, 91], "900 K": [557, 503, 308, 127]}}, "conductivity_over_relaxation_time_1e18_per_ohm_m_s": {"300 K": [0.075, 0.75, 7.2, 57], "600 K": [0.064, 0.64, 6.3, 53], "900 K": [0.09, 0.57, 5.5, 49]}, "conductivity_over_relaxation_time_by_axis_1e18_per_ohm_m_s": {"a": {"300 K": [0.076, 0.76, 7.4, 63], "600 K": [0.069, 0.69, 6.8, 61], "900 K": [0.11, 0.63, 6.2, 58]}, "c": {"300 K": [0.072, 0.72, 6.7, 44], "600 K": [0.055, 0.55, 5.2, 38], "900 K": [0.057, 0.43, 4.2, 33]}}, "undoped_seebeck_coefficient_microvolt_per_K": {"600 K": -231, "900 K": -134}, "undoped_seebeck_coefficient_with_scattering_by_density_of_states_microvolt_per_K": {"600 K": -636, "900 K": -413}, "undoped_seebeck_coefficient_by_axis_microvolt_per_K": {"a": {"600 K": -324, "900 K": -192}, "c": {"600 K": 372, "900 K": 235}}, "undoped_conductivity_over_relaxation_time_1e18_per_ohm_m_s": {"600 K": 0.0031, "900 K": 0.083}, "undoped_conductivity_over_relaxation_time_by_axis_1e18_per_ohm_m_s": {"a": {"600 K": 0.004, "900 K": 0.11}, "c": {"600 K": 0.0012, "900 K": 0.034}}, "undoped_carriers_of_each_sign_per_cm3": {"600 K": 1.4e+16, "900 K": 5e+17}, "fermi_level_below_the_valence_band_top_eV": {"300 K": [-0.1, -0.04, 0.03, 0.17], "600 K": [-0.27, -0.15, -0.03, 0.15], "900 K": [-0.45, -0.29, -0.1, 0.12]}, "conductivity_mass_in_electron_masses": {"300 K": [0.38, 0.38, 0.39, 0.49], "600 K": [0.44, 0.44, 0.45, 0.53], "900 K": [0.5, 0.5, 0.51, 0.57]}, "seebeck_mass_in_electron_masses": {"300 K": [1.8, 1.8, 1.9, 2.2], "600 K": [2.0, 2.0, 2.0, 2.2], "900 K": [2.1, 2.1, 2.1, 2.1]}, "highest_power_factor_over_relaxation_time_1e10_W_per_m_K2_s": {"300 K": 28, "600 K": 75, "900 K": 120}, "doping_at_that_power_factor_per_cm3": {"300 K": 2e+20, "600 K": 7e+20, "900 K": 1e+21}, "seebeck_coefficient_at_that_power_factor_microvolt_per_K": {"300 K": 133, "600 K": 143, "900 K": 158}, "gap_of_these_bands_eV": 0.81}, "structure": {"cell": {"a": 3.903, "c": 29.137}, "sites": [["As", "6c", 0, 0, 0.3868], ["Te", "6c", 0, 0, 0.224], ["S", "3a", 0, 0, 0]], "relaxed_in": "r²SCAN+rVV10", "starting_structure": "a calculated one from the Alexandria database"}, "ground_state": {"method": "r²SCAN+rVV10", "program": "dft", "energy_above_hull_meV_per_atom": 31, "magnetic_order": "none"}, "notes_on_the_results": {"notes": ["The bands are r²SCAN's, corrected by a fit to HSE06's own levels at 49 k-points. Near the edges the fit misses a point that is left out of it by about 5 meV, on average.", "The bands have a gap of 0.81 eV, against a gap of 0.60 eV in r²SCAN with spin–orbit coupling.", "Within 0.3 eV of their top, the valence bands have maxima at a point near k = (0, 0.19, 1.42) (6 valleys) and at Γ (one valley, 0.01 eV lower). Here k is in the reciprocal axes of the conventional cell. Valleys with a barrier of under 15 meV between them count as one. Where two bands cross, the interpolation can make the crossing look like a valley.", "The sums count the calculated bands' states within 1.2 eV of the band edges, with BoltzTraP2's limit on the Fermi function's argument (fd._FD_XMAX) set to 60. For the second set, our script finds the mean squared velocity at each energy in bins of 0.005 meV, on up to eight randomly shifted k-meshes.", "BoltzTraP2 interpolated the bands from 1,250 k-points that symmetry leaves distinct, and misses further points near the edges by about 1 meV. The crystal's lattice planes lie up to 9.7 Å apart, so each k-point near a band edge was put on a line of 12 across the zone, at right angles to those planes. As a check, the sums were repeated with lines of half as many, and with a Fourier series that is smoother from one line to the next, each time with other random shifts. That changes the given tables of Seebeck coefficients and conductivities by 1% or less, with a coefficient's size taken as at least 86 μV/K and at most 500.", "The undoped crystal's own electrons and holes change the coefficient by 10 μV/K or more up to 10¹⁸ per cm³ at 900 K, and the second set's often at heavier doping and lower temperature too. Those values hang on the gap, and on giving electrons and holes the same relaxation time.", "The undoped values hang on the gap, and the coefficient above all on the assumption that electrons and holes have the same relaxation time. At 600 K they hold only for a perfect crystal, since a real one's defects can outnumber so few carriers. At 300 K so few carriers cross the gap that they aren't given."]}, "run_times": {"this_property": ["r²SCAN single point, 2 runs (5 atoms): 6 s (100 k-points) and 7 s (432 k-points) on 4 vCPUs.", "r²SCAN single point with band energies, 3 runs (5 atoms, 242 k-points): from 7 s (bands at 38 k-points) to 11 s (bands at 105 k-points) on 4 vCPUs (AMD EPYC), summing to 26 s.", "r²SCAN+SOC single point with band energies, 9 runs (5 atoms, 169 k-points): from 9 s (bands at 153 k-points) to 23 s (bands at 181 k-points) on 16 vCPUs, summing to 2.1 min.", "r²SCAN+SOC single point with band energies, 3 runs (5 atoms, 169 k-points): from 12 s (bands at 8 k-points) to 21 s (bands at 27 k-points) on 4 vCPUs (AMD EPYC), summing to 48 s.", "Gaussian-process model of a hybrid's correction to the bands, 3 runs: 1 to 2 s each on 4 vCPUs (AMD EPYC), summing to 4 s.", "HSE06+SOC single point with band energies, 2 runs (5 atoms, 49 k-points, light settings): 57 s (bands at 23 k-points) and 58 s (bands at 18 k-points) on 16 vCPUs (AMD EPYC).", "BoltzTraP2, band interpolation and Boltzmann transport, 3 runs (5 atoms, 6 bands): from 48 s to 96 s (both of those: 1,250 irreducible k-points) on 4 vCPUs (AMD EPYC), summing to 3.7 min.", "BoltzTraP2, band interpolation and search for valleys (5 atoms, 6 bands, 488 irreducible k-points): 28 s on 4 vCPUs (AMD EPYC).", "Together these used 87 vCPU-minutes."]}}